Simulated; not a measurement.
{"formula": "Ta2VS6", "space_group": "Cm", "property": "magnetic ordering temperature, exchange couplings and magnons", "method": {"name": "r²SCAN linear response, with a classical Monte Carlo", "program": "The DFT code and UppASD 6.0.2", "known_error": "On insulators it came within a fifth of the measured ordering temperature for 10 of 16 in our first test, but within a quarter for only 3 of 11 in a second, where it gave 0.5 to 5 times the measured one."}, "notes": ["These values belong to the calculated collinear order, which may well not be the real one, and another order would have others.", "The spins are turned slightly, with all the electrons free to relax, and the energy is mapped on E = −Σ J e·e over pairs of unit vectors, so a positive J favours parallel spins.", "The response is on a k-mesh of 48 points, with 372 empty bands and a smearing of 0.05 eV.", "The model leaves out anisotropy, which can hold a collinear order against a small gain.", "The Curie–Weiss temperature is much rougher than an ordering temperature, and can have the wrong sign where couplings compete.", "A coupling's neighbours are the number of such pairs that an atom of its first site has, on average.", "With the same couplings, quantum spins S would have mean-field and Curie–Weiss temperatures (S + 1)/S times as large as these classical ones.", "The values leave out spin–orbit coupling.", "The remaining notes are on the crystal's structure and ground state.", "Without a U, the gap in r²SCAN+rVV10 of a compound with moments on an open d shell can be several times too narrow.", "r²SCAN+rVV10 can choose the wrong magnetic order, or give one to a crystal that really has none."], "caution": "Some of these results are doubtful; see the notes after them.", "structure": {"cell": {"a": 5.707, "b": 9.878, "c": 6.416, "beta": 107.26}, "sites": [["Ta", "4b", 0, 0.1667, 0], ["V", "2a", 0.5002, 0, 0.0005], ["S", "2a", 0.7457, 0, 0.7504], ["S", "2a", 0.9126, 0, 0.2508], ["S", "4b", 0.2524, 0.1644, 0.7503], ["S", "4b", 0.4193, 0.1645, 0.2506]], "relaxed_in": "r²SCAN+rVV10", "starting_structure": "a calculated one, made by putting other elements into a structure from the Materials Project or the Crystallography Open Database and relaxing it with the learned potential PET-OMat"}, "values": {"neel_temperature_K": null, "mean_field_temperature_K": null, "curie_weiss_temperature_K": -120, "model_keeps_the_order": false, "magnon_bandwidth_meV": null, "mean_spins_with_what_they_induce_μB": {"V": 2.75}, "chief_couplings": [{"pair": "V–V", "distance_Å": 5.71, "neighbours": 6, "spins": "67% opposed", "J_meV": {"from": -12.1, "to": -0.3}}, {"pair": "V–V", "distance_Å": 7.93, "neighbours": 4, "spins": "75% opposed", "J_meV": 0.16}, {"pair": "V–V", "distance_Å": 9.88, "neighbours": 2, "spins": "parallel", "J_meV": 1.7}, {"pair": "V–V", "distance_Å": 9.88, "neighbours": 4, "spins": "half opposed", "J_meV": -1.3}]}, "ground_state": {"method": "r²SCAN+rVV10", "program": "dft", "energy_above_hull_meV_per_atom": 17, "magnetic_order": "antiferromagnetic"}, "notes_on_the_results": {"notes": ["In this calculation it is an insulator.", "All of one atom's couplings add up to: V +32.8 meV. In such a sum each counts as positive where it favours this order. The model fades them out between 7 and 14 Å, and each sum is of the faded ones, though the chief couplings are given whole. Pairs that the crystal's symmetry relates have different couplings in this order, which no Heisenberg model on a rigid lattice would give. One cause may be that the order strains the cell, so that the pairs' lengths differ from those listed by up to 0.02 Å. The couplings are therefore averaged for all but the magnons, and then add up to: V +8.99 meV. In the model, parallel spins lie 20 meV per spin above this order, with the structure held.", "Cooled in UppASD, the model ends in a spiral or canted state, 3.3 meV per spin below this order. That gain is 42.6% of the cooled state's energy. In that state the V–V pairs at 5.71 Å that are parallel in this order have a mean cosine of −0.57, and the V–V pairs at 5.71 Å that are opposed in this order have a mean cosine of −0.44.", "In a classical Monte Carlo (UppASD) the cooled state orders at 21 K, against 59 K in mean field. Since that state isn't the collinear order that was calculated, neither of its temperatures is given as a value. Couplings from small turns may not hold so far from the calculated order, so they suggest only that turning some spins would lower it.", "The remaining notes are on the crystal's structure and ground state.", "The crystal lies 17 meV per atom above another structure of this formula, one from Alexandria in space group C2/m.", "A non-collinear magnetic order, of which none was calculated, is likely to be lower."]}, "run_times": {"this_property": ["r²SCAN single point (36 atoms, 24 k-points, spin-polarised, light settings): 19 s on 16 vCPUs (AMD EPYC).", "r²SCAN single point with exchange couplings (36 atoms, 48 k-points, spin-polarised): 22 min on 32 vCPUs (AMD EPYC).", "UppASD, classical Heisenberg Monte Carlo temperature scan with the model's ground state and spin waves (4 spins and 124 couplings per cell, supercells of some thousands of spins): 94 s on 16 vCPUs (AMD EPYC).", "Together these used 12 vCPU-hours."]}}